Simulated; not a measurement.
{"formula": "C22H28Cl6O2Sn2", "space_group": "P-1", "property": "refractive index and optical absorption", "method": {"name": "r²SCAN+rVV10 by independent particles, moved to HSE06's gap, without excitons, local fields, phonons or spin–orbit coupling", "program": "dft", "known_error": "In our tests on three crystals of molecules or rare-gas atoms the refractive index was 6 to 9% too high, partly because their relaxed cells are denser than the measured ones."}, "notes": ["Local fields, which are strong in a molecule or a molecular ion, would lower the index most along its bonds, and can halve the birefringence, though they hardly changed a carbonate's.", "The onsets rest on HSE06's gap, which is too narrow in such crystals, and leave out excitons, which lower a real edge and so take back much of that error, or reverse it. In our two tests, that gap lay 0.3 and 0.4 eV above the measured edge of absorption.", "If this is a halide perovskite, its gap with the coupling is far too narrow: in our tests by 0.5 eV with germanium, and in static cubic cells by 1.1 to 2.1 with tin and 1.5 with lead.", "Coordinates of k are in the reciprocal axes of the conventional cell.", "The remaining notes are on the crystal's structure and ground state.", "In a crystal of molecules, the gap in r²SCAN+rVV10 was typically 35 to 45% narrower than by G₀W₀ in our tests."], "structure": {"cell": {"a": 7.131, "b": 7.202, "c": 13.578, "alpha": 99.76, "beta": 91.9, "gamma": 105.97}, "sites": [["Sn", "2i", 0.2058, 0.0792, 0.1614], ["H", "2i", 0.0606, 0.4771, 0.7139], ["H", "2i", 0.0994, 0.2707, 0.365], ["H", "2i", 0.1717, 0.1906, 0.6507], ["H", "2i", 0.2712, 0.9752, 0.5959], ["H", "2i", 0.2657, 0.2962, 0.0211], ["H", "2i", 0.3405, 0.3885, 0.4198], ["H", "2i", 0.3223, 0.3262, 0.8207], ["H", "2i", 0.3789, 0.6903, 0.5324], ["H", "2i", 0.3476, 0.6904, 0.8638], ["H", "2i", 0.3607, 0.5735, 0.9644], ["H", "2i", 0.3862, 0.1113, -0.0027], ["H", "2i", 0.4164, 0.5405, 0.6925], ["H", "2i", 0.4305, 0.6198, 0.1364], ["H", "2i", 0.4863, 0.6648, 0.3205], ["C", "2i", 0.0096, 0.6213, 0.3551], ["C", "2i", 0.0358, 0.9151, 0.4798], ["C", "2i", 0.0528, 0.2162, 0.6086], ["C", "2i", 0.1638, 0.5829, 0.406], ["C", "2i", 0.1947, 0.8782, 0.5282], ["C", "2i", 0.223, 0.4011, 0.3697], ["C", "2i", 0.2567, 0.715, 0.492], ["C", "2i", 0.3667, 0.2297, 0.0543], ["C", "2i", 0.4408, 0.621, 0.9015], ["C", "2i", 0.4625, 0.441, 0.8309], ["C", "2i", 0.4836, 0.5257, 0.2724], ["O", "2i", 0.2868, 0.3963, 0.2691], ["Cl", "2i", 0.1124, 0.9129, 0.8007], ["Cl", "2i", 0.0938, 0.7426, 0.0747], ["Cl", "2i", 0.3959, 0.0158, 0.2901]], "relaxed_in": "r²SCAN+rVV10", "starting_structure": "a measured one from the Crystallography Open Database"}, "values": {"refractive_index_at_long_wavelengths": 1.78, "electronic_permittivity": 3.18, "refractive_index_at_589_nm": 1.83, "refractive_index_at_589_nm_by_polarisation": {"at 42° from c": 1.71, "at 48° from a": 1.83, "at 31° from b": 1.95}, "birefringence_at_long_wavelengths": 0.199, "birefringence_at_589_nm": 0.246, "abbe_number": 20, "onset_of_direct_absorption_at_1_per_μm_eV": 3.67, "onset_above_band_gap_eV": 0.05, "onset_of_direct_absorption_at_10_per_μm_eV": 3.87, "direct_absorption_at_589_nm_per_μm": 0, "efficiency_of_an_ideal_solar_cell_0.5_μm_thick_by_direct_absorption_percent": 0.6}, "ground_state": {"method": "r²SCAN+rVV10", "program": "dft", "energy_above_hull_meV_per_atom": 128, "magnetic_order": "none"}, "notes_on_the_results": {"notes": ["Every transition is moved up by 0.65 eV, which makes the least direct gap 3.67 eV, as in HSE06. The band gap in HSE06 is 3.62 eV, and without phonons nothing is absorbed between the two.", "The transition across r²SCAN+rVV10's least direct gap, at a point near k = (0.03, 0.39, −0.43), is weak: its Kane energy 2|p|²/m is 0.16 eV, as a mean over polarisations. The first transition at that point whose mean Kane energy is 1 eV or more lies 0.62 eV higher.", "Some polarisation reaches 1 per μm at 3.67 eV, and at 4.75 eV all of them do, a spread of 1.08 eV. The first polarisation lies at 39° from b and the last at 37° from b, 74° apart. In between, the strongest absorption falls back to 0.83 per μm, at 4.53 eV.", "Up to 11 eV, the mean ε₂, smoothed by 0.1 eV, has 5 peaks, of which the lowest in energy and the most prominent are 3.4 at 4.3 eV, 3.2 at 5.5 eV, 2.4 at 7.9 eV and 2.8 at 9.8 eV.", "The remaining notes are on the crystal's structure and ground state.", "Its volume ends 7% smaller than in the measured structure from which it began. The calculation leaves out thermal and zero-point expansion."]}, "run_times": {"this_property": ["HSE06 single point with band energies (60 atoms, 18 k-points, bands at 8 k-points): 43 s on 32 vCPUs (Intel Xeon).", "r²SCAN+rVV10 single point with independent-particle optics (60 atoms, 24 k-points, 252 bands, k·p interpolation between the k-points): 41 s on 16 vCPUs (Intel Xeon).", "r²SCAN+rVV10 single point with independent-particle optics (60 atoms, 24 k-points, 1 k-point for the optics, 87 empty bands): 38 s on 16 vCPUs (Intel Xeon).", "Together these used 44 vCPU-minutes."]}}